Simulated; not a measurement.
{"formula": "CaMn4P12", "space_group": "Im-3", "property": "Bader charges", "method": {"name": "r²SCAN, with Bader's analysis of the density", "program": "our DFT code", "known_error": "In our tests on over 100 crystals, our DFT code's and VASP's mean charges of an element differed by 0.01 e in the median, and by about 0.3 e at most, in perchlorates, where our DFT code's match a calculation with all the electrons."}, "notes": ["A Bader charge is not an oxidation state: in a salt it's usually smaller, and in an alloy it also counts how the atoms share the space.", "Our own script averages the atoms' charges, and gives any maximum of the density on a bond between two like atoms of a non-metal or metalloid to those atoms.", "Electrons between the atoms, as in an electride, count as an atom's unless the density has a maximum there.", "The remaining notes are on the crystal's structure and ground state.", "r²SCAN can give a metal moments that are too large, or that the real one lacks, and can choose the wrong order."], "values": {"mean_charges_e": {"Ca": 1.44, "Mn": 0.7, "P": -0.35}, "mean_basin_volumes_Å3": {"Ca": 12.4, "Mn": 10.3, "P": 16.6}}, "structure": {"cell": {"a": 7.962}, "sites": [["Ca", "2a", 0, 0, 0], ["Mn", "8c", 0.25, 0.25, 0.25], ["P", "24g", 0, 0.1434, 0.3547]], "relaxed_in": "r²SCAN", "starting_structure": "a calculated one from the Alexandria database"}, "ground_state": {"method": "r²SCAN", "program": "our DFT code", "energy_above_hull_meV_per_atom": 81, "magnetic_order": "ferromagnetic"}, "run_times": {"this_property": ["Our DFT code, r²SCAN single point with Bader charges (17 atoms, 8×8×8 k-mesh, spin-polarised): 36 s on 16 vCPUs (Intel Xeon)."]}}